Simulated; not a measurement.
{"formula": "SrSi7P10", "space_group": "P1", "property": "surface energy and band edges", "of": {"face": "(0 0 1)", "terminations": ["P, with Sr at 0.66 Å beneath it as cut", "P, with Si at 0.59 Å beneath it as cut"]}, "method": {"name": "r²SCAN on a slab", "program": "dft"}, "notes": ["The cut breaks 8.3 Sr–P (3.46 to 3.77 Å) and 4.1 Si–P (2.19 to 2.30 Å) bonds per nm², for the two new faces together.", "The slab's two sides differ, so its energy and stress are their means, and any pair of numbers is in the order of the terminations.", "The slab is bare and stoichiometric. A learned potential (PET-OMat) chose its cut."], "caution": "Some of these results are doubtful; see the notes after them.", "structure": {"cell": {"a": 6.185, "b": 8.095, "c": 8.193, "alpha": 106.77, "beta": 99.14, "gamma": 105.19}, "sites": [["Sr", "1a", -0.0001, 0.0031, 0.0009], ["Si", "1a", 0.0431, 0.8233, 0.4481], ["Si", "1a", 0.2342, 0.5837, 0.0865], ["Si", "1a", 0.4197, 0.2963, 0.7406], ["Si", "1a", 0.4875, 0.6384, 0.5226], ["Si", "1a", 0.5702, 0.0096, 0.363], ["Si", "1a", 0.6662, 0.3803, 0.1713], ["Si", "1a", 0.9501, 0.4617, 0.6196], ["P", "1a", 0.1027, 0.3513, 0.8182], ["P", "1a", 0.2136, 0.7252, 0.6468], ["P", "1a", 0.28, 0.092, 0.4569], ["P", "1a", 0.3508, 0.4269, 0.2509], ["P", "1a", 0.443, 0.8462, 0.081], ["P", "1a", 0.5452, 0.1608, 0.9139], ["P", "1a", 0.6722, 0.5546, 0.7285], ["P", "1a", 0.7579, 0.9046, 0.5586], ["P", "1a", 0.8392, 0.2518, 0.3473], ["P", "1a", 0.9161, 0.6389, 0.1644]], "relaxed_in": "r²SCAN", "starting_structure": "a calculated one from the Open Quantum Materials Database", "slab": {"atoms": 54, "thickness_A": 22.8, "surface_cell": {"a": 6.18, "b": 8.1, "gamma": 105.2}}}, "values": {"mean_surface_energy_J_per_m2": null, "ionisation_energy_eV": null, "electron_affinity_eV": null}, "ground_state": {"method": "r²SCAN", "program": "dft", "energy_above_hull_meV_per_atom": 0, "magnetic_order": "none"}, "notes_on_the_results": {"notes": ["As cut, the slab has an electric field inside, from a polar cut or from charge that passes between its sides, and it wasn't relaxed. Another termination of this face needn't have one. Such a field tilts a slab's levels, and makes its energy depend on its thickness. So its figures are unreliable, and none is given as a value.", "The remaining notes are on the crystal's structure and ground state.", "At its size, the gap in r²SCAN is typically 20 to 40% too narrow, by our tests, and can be under half the real one."], "on_the_method": {"known_error": "None applies, since it gives no value."}}, "run_times": {"this_property": ["The learned potential PET-OMat, first guess at the structure, which DFT may not use (18 atoms): 8 s on 4 vCPUs (Intel Xeon).", "The learned potential PET-OMat, screening and relaxations of candidate slabs, 5 runs (at most 128 atoms): from 73 s (1 face) to 13 min (20 faces) on 16 vCPUs, summing to 19 min.", "r²SCAN single point, 32 runs: from 9 s (18 atoms, 54 k-points) to 6.2 min (108 atoms, 27 k-points, cell with vacuum) on 16 vCPUs (AMD EPYC), summing to 66 min.", "r²SCAN single point (18 atoms, 36 k-points): 25 s on 4 vCPUs (AMD EPYC).", "r²SCAN relaxation in a fixed cell, 3 runs (cell with vacuum): from 47 s (72 atoms, 4 k-points, 9 steps) to 3.9 min (108 atoms, 15 k-points, 8 steps) on 16 vCPUs (AMD EPYC), summing to 6.8 min.", "HSE06 single point with band energies (18 atoms, 45 k-points, bands at 5 k-points): 31 s on 32 vCPUs (AMD EPYC).", "r²SCAN single point with band energies (18 atoms, 45 k-points, bands at 1 k-point): 8 s on 16 vCPUs (AMD EPYC).", "r²SCAN single point with band energies (18 atoms, 36 k-points, bands at 1 k-point): 25 s on 4 vCPUs (AMD EPYC).", "HSE06 single point (72 atoms, 6 k-points, cell with vacuum): 47 min on 16 vCPUs (AMD EPYC).", "Together these used 37 vCPU-hours.", "These runs were for 8 cuts of its faces together."]}}